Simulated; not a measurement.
{"reaction": "SbMe2(OEt) → SbMe2 + OEt", "what": "Loss of OEt from ethoxodimethylantimony as a radical, in the gas", "ligands": {"Me": "methyl", "OEt": "ethoxo"}, "about": "Each species is calculated as one uncharged molecule in vacuum, in its lowest form found, whatever its form in a real solid, liquid or vapour. Molecules are chosen to fill series, and some have never been made.", "series": ["Loss of OEt from MMe2(OEt) as a radical, in the gas", "Loss of X from SbMe2X as a radical, in the gas", "Loss of OEt from Sb(OEt)Z2 as a radical, in the gas"], "method": {"program": "The DFT code, in Gaussian basis sets, with all electrons and scalar relativity (X2C).", "structures": "Shapes, conformers and spins were searched with the learned potential OrbMol-v2. The lowest few of each spin were then relaxed in PBE0-D3(BJ), which also gave the harmonic vibrations. That used x2c-TZVPPall on C and H, and the energies' basis on other atoms.", "energies": "Single points on those structures, each with a search for lower electronic states, in x2c-TZVPPall (quadruple zeta from K on) with added diffuse functions, and with no counterpoise correction. Open shells are unrestricted, and so is a singlet where that lowers it. Each species has the spin that is lowest in ωB97M-V, which is the main method. ωB97M(2) is a double hybrid.", "CCSD(T)": "On restricted Hartree–Fock orbitals, in x2c-TZVPPall, plus MP2's change on going to x2c-QZVPPall with added diffuse functions. Hf to Hg instead have cc-pwCVTZ-PP and cc-pwCVQZ-PP, with core potentials. The valence is correlated, with any shells just under it, and the rest is frozen. It isn't extrapolated to a complete basis.", "thermal_terms": "An ideal gas at 1 bar, of rigid rotors with PBE0-D3(BJ)'s unscaled harmonic vibrations. The entropy of modes under about 100 cm⁻¹ is damped by Grimme's formula. Only one conformer counts, so entropies and free energies of floppy molecules are rough. All the methods share these terms, and the spin–orbit shift.", "charges_and_bond_orders": "Intrinsic charges and spin populations come from the DFT code's own form of intrinsic atomic orbitals, and bond orders are Wiberg–Mayer indices in similar orbitals.", "spin_orbit_coupling": "Its shift is that of self-consistent two-component PBE0, in a triple-zeta basis with spin–orbit core potentials on heavy atoms. A light degenerate radical has its first-order lowering instead, and a free F, Cl or Br atom has its hydride's shift plus that lowering (an atom's from the DFT code's built-in PBE atom)."}, "check_against_measurements": "This reaction counts as unchecked, as the check had too few cases like it. On 36 measured main-group bond enthalpies (nearly all to H, halogens or alkyls, and none of them to Ga or In), ωB97M-V is off by a mean of 10 kJ/mol (3.1%), and passes the marks that were set beforehand.", "check_of_the_search": "Of 139 random reactions that were searched again, with 2.5 times the effort and other random starts, 0 of 263 species and 2 of 32 saddles came out over 4 kJ/mol lower. The largest fall in a barrier was 41 kJ/mol (13%). The reaction enthalpies moved by a mean of 0.1 kJ/mol (0.04%). That leaves out 1 whose repeat hadn't ended.", "products_less_reactants": {"enthalpy_at_298_K_kJ_per_mol": {"ωB97M-V": 285.8, "PBE0-D3(BJ)": 273.3, "r²SCAN-D4": 270.9, "ωB97M(2)": 298.1, "CCSD(T)": 297.1}, "agreement": "The 5 values agree on its sign. They span 27 kJ/mol, or 10% of ωB97M-V's.", "its_parts_kJ_per_mol": {"ωB97M-V electronic energy": 301.0, "spin–orbit shift": -1.0, "PBE0-D3(BJ) zero-point energy": -16.5, "heating to 298 K": 2.3}, "PBE0-D3(BJ)_entropy_at_298_K_J_per_mol_K": 182, "ωB97M-V_Gibbs_energy_at_1_bar_kJ_per_mol": {"298 K": 232, "500 K": 193, "700 K": 155}, "D3(BJ)_dispersion's_part_of_PBE0's_value_kJ_per_mol": 11.8}, "the_broken_bond_in_PBE0-D3(BJ)": {"ligand": "OEt", "distances_Å": {"Sb–O": 1.98}, "bond_order": 0.73, "relaxed_force_constant_N_per_m": 291, "ligand's_intrinsic_charge_e": -0.49, "ligand's_Bader_charge_e": -0.64, "electronic_energy_to_part_the_unrelaxed_fragments_kJ_per_mol": 295, "their_relaxation_afterwards_kJ_per_mol": {"the rest": -1, "the ligand": -6}}, "ceilings_on_the_rate": {"method": "A rough ceiling, as no path was searched: the equilibrium constant, times the rate at which the two products would rejoin if every collision of hard spheres 5 Å across did so, and at most kT/h. A barrier to rejoining, a change of spin or the need to line up makes the real rate lower, perhaps by powers of ten. It's the forward rate alone, in the high-pressure limit, so a small molecule at a reactor's pressure can be far slower, and a surface far faster. The rates aren't checked against measurements, and an error of 10 kJ/mol changes one 8-fold at 300 °C. The methods share their entropies, whose error can be tenfold too, and isn't in the spread.", "200 °C": {"log10_of_the_rate_per_s": {"ωB97M-V": -12.1, "PBE0-D3(BJ)": -10.7, "r²SCAN-D4": -10.4, "ωB97M(2)": -13.4, "CCSD(T)": -13.3}, "spread_across_methods_in_powers_of_ten": 3.0, "in_ωB97M-V": {"set_by": "the products' parting", "ΔH_kJ_per_mol": 285, "log10_of_the_prefactor_of_exp(−ΔH/RT)_per_s": 19.4}}, "300 °C": {"log10_of_the_rate_per_s": {"ωB97M-V": -6.6, "PBE0-D3(BJ)": -5.4, "r²SCAN-D4": -5.2, "ωB97M(2)": -7.7, "CCSD(T)": -7.6}, "spread_across_methods_in_powers_of_ten": 2.5, "in_ωB97M-V": {"set_by": "the products' parting", "ΔH_kJ_per_mol": 284, "log10_of_the_prefactor_of_exp(−ΔH/RT)_per_s": 19.3}}, "400 °C": {"log10_of_the_rate_per_s": {"ωB97M-V": -2.7, "PBE0-D3(BJ)": -1.7, "r²SCAN-D4": -1.5, "ωB97M(2)": -3.7, "CCSD(T)": -3.6}, "spread_across_methods_in_powers_of_ten": 2.1, "in_ωB97M-V": {"set_by": "the products' parting", "ΔH_kJ_per_mol": 283, "log10_of_the_prefactor_of_exp(−ΔH/RT)_per_s": 19.3}}}, "species": [{"species": "SbMe2(OEt)", "name": "ethoxodimethylantimony", "formula": "C4H11OSb", "spin": "singlet", "starts_relaxed": {"by the learned potential": 32, "by DFT, until clearly higher": 3}, "in_PBE0-D3(BJ)": {"bonds_to_the_centre": [{"ligand": "Me", "count": 2, "distances_Å": {"Sb–C": 2.148}, "bond_order": 0.93, "relaxed_force_constant_N_per_m": 208, "ligand's_intrinsic_charge_e": -0.25}, {"ligand": "OEt", "count": 1, "distances_Å": {"Sb–O": 1.98}, "bond_order": 0.73, "relaxed_force_constant_N_per_m": 291, "ligand's_intrinsic_charge_e": -0.49}], "angles_degrees": {"C–Sb–C": [94], "C–Sb–O": [92, 96]}, "centre's_charge_e": {"intrinsic": 0.98, "Bader": 1.35}, "dipole_moment_D": 0.98, "highest_filled_level_eV": -6.61, "orbital_gap_eV": 6.09, "zero_point_energy_kJ_per_mol": 373.3, "entropy_at_298_K_J_per_mol_K": 419, "strongest_harmonic_infrared_bands_[cm⁻¹,km/mol]": [[545, 44], [1095, 44], [1139, 169], [2983, 78], [3108, 54]], "atoms_Å": "Sb 0.000 0.000 0.000; C 2.104 -0.361 0.239; H 2.555 0.530 0.678; H 2.260 -1.214 0.901; H 2.567 -0.568 -0.724; C -0.271 0.564 2.045; H 0.406 1.391 2.256; H -0.036 -0.280 2.695; H -1.299 0.877 2.219; C 1.109 1.798 -2.804; C -0.026 2.234 -1.901; O 0.188 1.892 -0.552; H 2.057 2.206 -2.449; H 1.195 0.707 -2.826; H 0.945 2.137 -3.829; H -0.974 1.818 -2.271; H -0.127 3.324 -1.933"}}, {"species": "SbMe2", "name": "dimethylantimony", "formula": "C2H6Sb", "spin": "doublet", "⟨S²⟩_in_ωB97M-V": 0.754, "starts_relaxed": {"by the learned potential": 16, "by DFT, until clearly higher": 1}, "in_PBE0-D3(BJ)": {"bonds_to_the_centre": [{"ligand": "Me", "count": 2, "distances_Å": {"Sb–C": 2.16}, "bond_order": 0.97, "relaxed_force_constant_N_per_m": 205, "ligand's_intrinsic_charge_e": -0.23}], "angles_degrees": {"C–Sb–C": [93]}, "centre's_charge_e": {"intrinsic": 0.46, "Bader": 0.7}, "centre's_intrinsic_spin_population": 1.01, "dipole_moment_D": 0.82, "highest_filled_level_eV": -5.53, "orbital_gap_eV": 3.17, "zero_point_energy_kJ_per_mol": 187.7, "entropy_at_298_K_J_per_mol_K": 322, "strongest_harmonic_infrared_bands_[cm⁻¹,km/mol]": [[522, 40], [838, 24], [1455, 16], [3054, 23], [3163, 12]], "atoms_Å": "Sb 0.000 0.000 0.000; C 1.793 -0.312 -1.163; H 2.605 0.291 -0.754; H 2.077 -1.364 -1.120; H 1.621 -0.027 -2.200; C 0.912 -0.697 1.830; H 0.193 -0.646 2.646; H 1.244 -1.728 1.705; H 1.774 -0.073 2.070"}}, {"species": "OEt", "name": "ethoxyl radical", "formula": "C2H5O", "smiles": "CC[O]", "spin": "doublet", "⟨S²⟩_in_ωB97M-V": 0.754}], "run_times": ["search over shapes, conformers and spins, with the learned potential OrbMol-v2, 3 runs (8 to 17 atoms): 22 to 79 s each on 4 vCPUs (AMD EPYC).", "PBE0-D3(BJ) relaxations and vibrations, in the DFT code (17 atoms): 189 s on 8 vCPUs (AMD EPYC).", "single points in four functionals, with PBE0's charges and bond orders, in the DFT code (17 atoms): 107 s on 8 vCPUs (AMD EPYC).", "PBE0-D3(BJ) relaxations and vibrations, in the DFT code, 2 runs (8 to 9 atoms): 45 to 82 s each on 4 vCPUs (AMD EPYC).", "single points in four functionals, with PBE0's charges and bond orders, in the DFT code, 2 runs (8 to 9 atoms): 31 to 71 s each on 4 vCPUs (AMD EPYC).", "PBE0 single points without and with spin–orbit coupling, in the DFT code, 3 runs (8 to 17 atoms): 16 to 20 s each on 4 vCPUs (AMD EPYC).", "CCSD(T) in a triple-zeta basis, and MP2 in a quadruple-zeta one, in the DFT code (17 atoms): 186 s on 16 vCPUs (AMD EPYC).", "CCSD(T) in a triple-zeta basis, and MP2 in a quadruple-zeta one, in the DFT code, 2 runs (8 to 9 atoms): 27 to 71 s each on 8 vCPUs (AMD EPYC, Intel Xeon).", "PBE0-D3(BJ) single points of the two unrelaxed fragments, in the DFT code (9 atoms): 11 s on 4 vCPUs (AMD EPYC)."]}